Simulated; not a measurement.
{"formula": "Ca4AgZn", "space_group": "P4/mmm", "property": "electric field gradients and quadrupole couplings", "method": {"name": "r²SCAN", "program": "dft", "known_error": "In our tests on 74 crystals, 83 quadrupole couplings of various elements lay typically 10% from the measured ones, and within 25% four times in five, though small ones can be far off."}, "notes": ["The gradients are for atoms at rest. Vzz is the tensor's principal value of largest size. A coupling is the size of eQVzz/h, for the isotope's tabulated quadrupole moment Q (Stone, IAEA, INDC(NDS)-0833, 2021). A site's number counts its element's sites in the structure's order."], "caution": "Some of these results are doubtful; see the notes after them.", "structure": {"cell": {"a": 3.714, "c": 13.272}, "sites": [["Ca", "2g", 0, 0, 0.3668], ["Ca", "2h", 0.5, 0.5, 0.1356], ["Ag", "1a", 0, 0, 0], ["Zn", "1d", 0.5, 0.5, 0.5]], "relaxed_in": "r²SCAN", "starting_structure": "a calculated one from the Alexandria database"}, "values": {"sites": {"Ca1": {"Vzz_1e21_V_per_m2": 0.22, "asymmetry": 0.0, "isotope": "43Ca", "quadrupole_coupling_size_MHz": 0.215, "highest_NQR_line_MHz": 0.046}, "Ca2": {"Vzz_1e21_V_per_m2": 0.2, "asymmetry": 0.0, "isotope": "43Ca", "quadrupole_coupling_size_MHz": 0.199, "highest_NQR_line_MHz": 0.043}, "Ag": {"Vzz_1e21_V_per_m2": -1.53, "asymmetry": 0.0}, "Zn": {"Vzz_1e21_V_per_m2": 0.16, "asymmetry": 0.0, "Vzz_axis": "along c", "isotope": "67Zn", "quadrupole_coupling_size_MHz": 0.479, "highest_NQR_line_MHz": 0.144}}}, "ground_state": {"method": "r²SCAN", "program": "dft", "energy_above_hull_meV_per_atom": 20, "magnetic_order": "none"}, "notes_on_the_results": {"notes": ["At Ca1, Ca2 and Ag, a coarser mesh of k-points may change the gradient by up to a quarter, or by 0.04 × 10²¹ V/m² where it is small."]}, "run_times": {"this_property": ["r²SCAN single point with electric field gradients (6 atoms, 2,312 k-points): 10 s on 16 vCPUs (AMD EPYC).", "r²SCAN single point with electric field gradients (6 atoms, 1,014 k-points): 15 s on 4 vCPUs (AMD EPYC).", "Together these used 3.7 vCPU-minutes."]}}